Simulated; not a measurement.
{"material": "GaN with La on 33.3% of the cation sites, as a (0001) film at -2% biaxial strain", "wanted": "its permittivity, stiffness and piezoelectric constants", "series": ["GaN with 16 X on cation sites, in a cell of 48 formula units, as a film at -2% strain: the element X changes", "GaN with n La on cation sites, in a cell of 48 formula units, as a film at -2% strain: the number n changes", "GaN with 16 La on cation sites, in a cell of 48 formula units, as a film: the strain changes"], "method": "Plane-wave PAW DFT in our DFT code, at 0 K, in a neutral periodic cell of 48 formula units, Ga32La16N48, with a smooth cutoff centred at 570 eV (510 in HSE06). Structures were searched with the learned potential PET-MAD, and relaxed on the forces of r²SCAN+rVV10. The cations are in one fixed quasi-random arrangement. The film is a bulk cell with no surfaces, whose plane is held at this strain from the same composition's stress-free wurtzite phase (positive is tensile). Its height is free. Values in r²SCAN, PBEsol and LDA are each relaxed again in that functional, on its own lattice. Gaps are between the last filled and the first empty level on four k-points that include Γ, after a search for lower electronic states, and HSE06's are on the r²SCAN+rVV10 structures. Optical permittivities and Born charges are by perturbation theory, on k-points that our DFT code refines. The ions' harmonic response, the stiffness and the Berry phases are by finite differences on a shifted 2×2×2 k-mesh.", "definitions": "Permittivities are relative and at fixed strain, stiffnesses are at fixed field, and piezoelectric constants are the proper ones. All are those of one domain, with no part from moving walls, hopping defects or a change of phase. Axis 3 is c, from a cation to the anion that it bonds along c, and the tensors are averaged about it. d33f = e33/C33 and e31f = e31 − e33·C13/C33 are a clamped film's, kt² = e33²/(e33² + ε₀·ε33·C33), and the sound speed is the longitudinal one at open circuit. Stiffnesses are the slopes of the stress in the strained state, and C13 is that of σ3. The effective polar frequency is that at which one vibration with all the Born charges' strength would give the ions' part of the permittivity. The shifts are means along axis 3, for a field or a strain along it, and linearity is tested only there. Coordinations are Hoppe's effective ones.", "known_errors": ["Mean errors of r²SCAN+rVV10 against measurements at room temperature, with marks that were set beforehand: undoped wurtzites' stiffness, 5% on 15 values (mark 10%); undoped wurtzites' piezoelectric constants, 17% on 6 values (mark 20%); undoped wurtzites' static permittivity, 8% on 5 values (mark 15%); d33 in wurtzite alloys other than AlScN, 57% on 4 values (mark 30%), which misses; their gain in d33, 37% on 6 changes with doping (mark 50%); wurtzites' optical permittivity, 12% on 11 values (mark 10%) and 37% on 5 changes with doping (mark 50%), which misses.", "For GaN alone, the sizes were off by these amounts: static permittivity +0 to +1% (2 values); stiffness −2 to +5% (5 values); optical permittivity +1% (1 value).", "Most alloys' measured values are films' or resonators', and laboratories differ by up to about half, so that error may not all be the method's. Strained films, GaN's piezoelectric constants and hosts other than AlN, GaN and ZnO weren't checked against measurements.", "Against denser k-meshes, in three alloys, the semilocal permittivities, stiffnesses and e33 moved by 0.2% at most, and the shears' e by under 2%.", "In 8 polar cells VASP, along our DFT code's patterns of shifts, differed on average by 12.6% in the ions' part of ε33, 1.2% in e33 and 0.3% in C33.", "In 12 nitride alloys, the standard deviation between two or three quasi-random arrangements was 0 to 8% in e33, 1 to 12% in d33f and 0 to 5% in ε33."], "doubts": ["Some of these results are doubtful; see the notes after them."], "phases": {"wurtzite": {"static_permittivity_33": {"r²SCAN+rVV10": 19.23, "r²SCAN": 19.33, "PBEsol": 20.42, "LDA": 19.78}, "static_permittivity_11": {"r²SCAN+rVV10": 17.3, "r²SCAN": 17.38, "PBEsol": 18.3, "LDA": 17.76}, "optical_permittivity_33": {"r²SCAN+rVV10": 6.99, "r²SCAN": 6.93, "PBEsol": 7.72, "LDA": 7.65}, "optical_permittivity_11": {"r²SCAN+rVV10": 6.86, "r²SCAN": 6.81, "PBEsol": 7.61, "LDA": 7.54}, "e33_C_per_m2": {"r²SCAN+rVV10": 0.25, "r²SCAN": 0.17, "PBEsol": 0.28, "LDA": 0.34}, "e31_C_per_m2": {"r²SCAN+rVV10": -1.0, "r²SCAN": -0.97, "PBEsol": -1.05, "LDA": -1.03}, "e15_C_per_m2": {"r²SCAN+rVV10": -0.78, "r²SCAN": -0.77, "PBEsol": -0.75, "LDA": -0.75}, "d33f_pm_per_V": {"r²SCAN+rVV10": 1.13, "r²SCAN": 0.77, "PBEsol": 1.27, "LDA": 1.41}, "e31f_C_per_m2": {"r²SCAN+rVV10": -1.12, "r²SCAN": -1.05, "PBEsol": -1.17, "LDA": -1.18}, "thickness_coupling_kt2_percent": {"r²SCAN+rVV10": 0.2, "r²SCAN": 0.1, "PBEsol": 0.2, "LDA": 0.3}, "C33_GPa": {"r²SCAN+rVV10": 225, "r²SCAN": 215, "PBEsol": 219, "LDA": 238}, "C11_GPa": {"r²SCAN+rVV10": 193, "r²SCAN": 189, "PBEsol": 182, "LDA": 199}, "C12_GPa": {"r²SCAN+rVV10": 114, "r²SCAN": 111, "PBEsol": 105, "LDA": 115}, "C13_GPa": {"r²SCAN+rVV10": 100, "r²SCAN": 98, "PBEsol": 94, "LDA": 103}, "C44_GPa": {"r²SCAN+rVV10": 34, "r²SCAN": 33, "PBEsol": 33, "LDA": 36}, "sound_speed_along_c_km_per_s": {"r²SCAN+rVV10": 5.91, "r²SCAN": 5.81, "PBEsol": 5.83, "LDA": 5.98}, "gap_eV": {"r²SCAN+rVV10": 1.56, "r²SCAN": 1.57, "PBEsol": 1.17, "LDA": 1.27, "HSE06": 2.34}, "lattice_constants_A": {"r²SCAN+rVV10": [3.363, 5.623], "r²SCAN": [3.376, 5.635], "PBEsol": [3.362, 5.609], "LDA": [3.327, 5.566]}, "what_explains_them_in_r²SCAN+rVV10": {"c_over_a": 1.672, "mean_u": 0.3719, "least_and_most_buckling_of_a_column_A": [0.35, 0.96], "volume_per_cation_site_A3": 27.53, "density_g_per_cm3": 6.441, "by_element": {"Ga": {"coordination": 3.9, "bond_A": 1.968, "bader_charge_e": 1.59, "born_charge_11_33_e": [2.69, 2.84], "shift_against_N_pm_per_MV_per_cm": 0.46, "shift_against_N_pm_per_percent_of_strain": 0.14}, "La": {"coordination": 4.1, "bond_A": 2.371, "bader_charge_e": 1.82, "born_charge_11_33_e": [3.93, 4.06], "shift_against_N_pm_per_MV_per_cm": 0.73, "shift_against_N_pm_per_percent_of_strain": 1.63}, "N": {"coordination": 3.1, "bond_A": 2.005, "bader_charge_e": -1.67, "born_charge_11_33_e": [-3.11, -3.25]}}, "mean_stress_in_the_plane_GPa": -4.0, "effective_polar_frequency_11_33_per_cm": [372, 358], "ions'_part_of_the_permittivity_33": {"linear": 12.24, "between fields of ±1 MV/cm": 12.24}, "with_the_ions_clamped": {"e33_C_per_m2": -1.08, "C33_GPa": 322}, "ions'_part_of_e33_C_per_m2": {"linear": 1.33, "between strains of ±0.5%": 1.32}}, "second_code": {"method": "VASP 6.6.1, in r²SCAN+rVV10 at 600 eV on a shifted 2×2×2 k-mesh, from its own forces, stresses and Berry phases at our DFT code's structure, with the ions free only along our DFT code's patterns of shifts", "no_result": "VASP's electrons didn't converge."}}}, "changes": {"from": "GaN with La on 33.3% of the cation sites, as a (0001) film at 0% biaxial strain", "the wurtzite phase's static permittivity along c": {"r²SCAN+rVV10": -0.49, "r²SCAN": -0.73, "PBEsol": -0.55, "LDA": -0.91, "methods_agree_on_the_sign": "yes"}, "the wurtzite phase's e33, in C/m²": {"r²SCAN+rVV10": -0.8, "r²SCAN": -0.78, "PBEsol": -0.86, "LDA": -0.81, "methods_agree_on_the_sign": "yes"}, "the wurtzite phase's d33 with its plane clamped, in pm/V": {"r²SCAN+rVV10": -3.83, "r²SCAN": -3.8, "PBEsol": -4.43, "LDA": -3.96, "methods_agree_on_the_sign": "yes"}, "the wurtzite phase's thickness coupling kt², in %": {"r²SCAN+rVV10": -2.7, "r²SCAN": -2.3, "PBEsol": -3.2, "LDA": -3.0, "methods_agree_on_the_sign": "yes"}, "the wurtzite phase's C33, in GPa": {"r²SCAN+rVV10": 14, "r²SCAN": 6, "PBEsol": 19, "LDA": 23, "methods_agree_on_the_sign": "yes"}}, "r²SCAN+rVV10_structure_of_the_wurtzite_phase": {"cell_A": [[10.088, 0.0, 0.0], [0.0, 11.649, 0.0], [0.0, 0.0, 11.245]], "fractional_positions": {"Ga": "0.9954 0.0250 0.9803; 0.1673 0.2466 0.9942; 0.9979 0.1523 0.2278; 0.9987 0.0183 0.4974; 0.1452 0.2610 0.5001; 0.9866 0.1700 0.7394; 0.1569 0.4107 0.7519; 0.9998 0.6755 0.2826; 0.1656 0.9330 0.2716; 0.9915 0.5024 0.5240; 0.9867 0.6682 0.7552; 0.1546 0.9148 0.7528; 0.3322 0.1713 0.2584; 0.5034 0.4061 0.2497; 0.5285 0.2526 0.4686; 0.3170 0.4966 0.0166; 0.4867 0.7481 0.9921; 0.5290 0.9203 0.2570; 0.5242 0.7477 0.5044; 0.5067 0.9024 0.7348; 0.8200 0.2459 0.9639; 0.6815 0.1506 0.2576; 0.6918 0.9903 0.4916; 0.8390 0.2492 0.5044; 0.6713 0.1514 0.7148; 0.8318 0.4151 0.7352; 0.6342 0.5081 0.9838; 0.8555 0.9203 0.2596; 0.6907 0.5059 0.5080; 0.8380 0.7533 0.5151; 0.6725 0.6701 0.7339; 0.8426 0.9237 0.7352", "La": "0.1402 0.3987 0.2564; 0.9672 0.4826 0.9935; 0.1082 0.7718 0.0298; 0.1712 0.7681 0.5078; 0.3314 0.9930 0.0220; 0.5152 0.2724 0.0231; 0.3706 0.0224 0.4846; 0.3180 0.1563 0.7425; 0.5324 0.3863 0.7529; 0.3579 0.6725 0.2365; 0.3515 0.4759 0.4982; 0.3446 0.6559 0.7786; 0.6643 0.0121 0.9941; 0.8048 0.3943 0.2675; 0.7870 0.7656 0.9917; 0.6921 0.6658 0.2584", "N": "0.0094 0.9958 0.1757; 0.1673 0.2124 0.1665; 0.9924 0.1771 0.4217; 0.1362 0.4215 0.4593; 0.0005 0.0097 0.6767; 0.1302 0.2587 0.6747; 0.9955 0.1841 0.9204; 0.1740 0.4059 0.9386; 0.9660 0.5307 0.2037; 0.1596 0.7666 0.2502; 0.9802 0.6574 0.4563; 0.1578 0.9602 0.4364; 0.9958 0.5014 0.7065; 0.1454 0.7518 0.7252; 0.9608 0.6616 0.9239; 0.1460 0.9468 0.9211; 0.3509 0.0015 0.2415; 0.5129 0.2347 0.2292; 0.3250 0.2274 0.4237; 0.5645 0.4110 0.4139; 0.3283 0.9591 0.6855; 0.5117 0.2117 0.6353; 0.3321 0.1759 0.9477; 0.4677 0.4447 0.9390; 0.3399 0.4665 0.1922; 0.5388 0.7869 0.1521; 0.3661 0.6725 0.4501; 0.5485 0.8967 0.4263; 0.3229 0.4699 0.7014; 0.5231 0.7507 0.6734; 0.3138 0.6682 0.0028; 0.5033 0.8916 0.9065; 0.6902 0.9967 0.2099; 0.8308 0.2201 0.1507; 0.6886 0.1583 0.4319; 0.8423 0.4132 0.4738; 0.6742 0.9900 0.6710; 0.8278 0.2476 0.6780; 0.6620 0.1784 0.8859; 0.7723 0.4029 0.9075; 0.6383 0.4877 0.1546; 0.8731 0.7693 0.1949; 0.6852 0.6658 0.4633; 0.8548 0.9151 0.4417; 0.6878 0.5136 0.6770; 0.8355 0.7579 0.6927; 0.6192 0.6540 0.9062; 0.8524 0.9413 0.9082"}}, "notes_on_the_results": {"doubts": ["The methods disagree widely on the wurtzite phase's d33 with its plane clamped, in pm/V: from 0.77 to 1.41."]}, "run_times": ["one phase's search with PET-MAD, and its r²SCAN+rVV10 relaxations in our DFT code (96 atoms): 248 s on 4 vCPUs (AMD EPYC).", "one phase's search with PET-MAD, and its r²SCAN+rVV10 relaxations in our DFT code (96 atoms): 198 s on 8 vCPUs (AMD EPYC).", "one phase's r²SCAN+rVV10 relaxations in our DFT code as a clamped film, with starts and steps from PET-MAD (96 atoms): 230 s on 8 vCPUs (AMD EPYC).", "r²SCAN+rVV10 relaxations and responses to fields and strains, for 1 phase, in our DFT code (96 atoms): 161 s on one H200.", "the phases relaxed again in r²SCAN, in our DFT code, with steps from PET-MAD (96 atoms): 238 s on 8 vCPUs (AMD EPYC).", "r²SCAN relaxations and responses to fields and strains, for 1 phase, in our DFT code (96 atoms): 111 s on one H200.", "the phases relaxed again in PBEsol, in our DFT code, with steps from PET-MAD (96 atoms): 172 s on 8 vCPUs (AMD EPYC).", "PBEsol relaxations and responses to fields and strains, for 1 phase, in our DFT code (96 atoms): 97 s on one H200.", "the phases relaxed again in LDA, in our DFT code, with steps from PET-MAD (96 atoms): 194 s on 8 vCPUs (AMD EPYC).", "LDA relaxations and responses to fields and strains, for 1 phase, in our DFT code (96 atoms): 96 s on one H200.", "HSE06 single points in our DFT code, with a search for lower electronic states (96 atoms): 12 s on one H200."]}